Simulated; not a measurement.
{"formula": "Cu3P4S3Br3", "space_group": "Pnma", "property": "self-trapping of a carrier as a small polaron", "of": {"carrier": "hole"}, "method": {"name": "r²SCAN supercell at one k-point, searched from several distortions in PBEsol, with the carrier's self-interaction avoided by taking its energy from an orbital of the distorted, neutral cell and its forces from a run with a twentieth of it", "program": "VASP 6.6.1, with our DFT code for the permittivities", "known_error": "In 34 cases in oxides and halides, of which only three were free holes, it agreed with measurement on whether a carrier traps itself."}, "notes": ["A starting distortion around a single atom was calculated for Cu and Br, and for no other element.", "Only a few of the crystal's bonds and sites were distorted, so a trap elsewhere isn't ruled out.", "The remaining notes are on the crystal's structure and ground state.", "r²SCAN binds monovalent Cu in halides too weakly against divalent Cu and the metal, by 0.3 to 0.5 eV for each Cu atom in our tests against measurement. So it makes the real CuCl, CuBr and CuI unstable, and halides with less Cu too stable.", "r²SCAN puts Cu's and Ag's filled d levels too high, so such a compound's gap is typically 0.6 to 1.1 eV too narrow, and can close."], "values": {"trapping_energy_eV": 0.0}, "structure": {"cell": {"a": 18.899, "b": 9.852, "c": 6.611}, "sites": [["Cu", "4c", 0.1335, 0.25, -0.0224], ["Cu", "8d", 0.1843, 0.0172, 0.4688], ["P", "4c", 0.0232, 0.25, 0.8982], ["P", "4c", 0.3508, 0.25, 0.5622], ["P", "8d", 0.1147, 0.6345, 0.3373], ["S", "4c", 0.4415, 0.25, 0.3818], ["S", "8d", 0.0086, 0.5856, 0.2837], ["Br", "4c", 0.1566, 0.25, 0.3414], ["Br", "8d", 0.1959, 0.0488, 0.836]], "relaxed_in": "r²SCAN", "starting_structure": "a calculated one from the Materials Project"}, "ground_state": {"method": "r²SCAN", "program": "our DFT code", "energy_above_hull_meV_per_atom": 14, "magnetic_order": "none"}, "notes_on_the_results": {"notes": ["The supercell has 104 atoms, and its images lie 11.9 Å apart. In that cell, at one mean-value k-point, away from Γ, VASP relaxed six starting distortions with PBEsol, in which none bound the hole, and then the likeliest of them with r²SCAN. In r²SCAN, at that k-point, the undistorted cell's highest filled orbital is 69% on Cu, 21% on Br and 8% on P, counting only what lies within spheres about the atoms.", "No self-trapped hole was found. From the likeliest starting structure it spread too far to count as localised in both functionals, even when the forces that it exerts on the atoms were artificially increased. So the trapping energy is given as 0. A large polaron, wider than the cell, isn't ruled out."]}, "run_times": {"this_property": ["Our DFT code, r²SCAN single point (52 atoms, 8 k-points): 27 s on 4 vCPUs (AMD EPYC).", "Our DFT code, r²SCAN DFPT Γ-point phonons, permittivity and Born charges with their ground state (52 atoms, 12 k-points, further k-points of its own for the field's response): 5.8 min on 16 vCPUs (AMD EPYC)."]}}